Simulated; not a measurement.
{"material": "Zr(0001) on B₂O₃(01−11) (trigonal boria structure)", "family": "metal films on ceramics with which they would react", "design": {"metal": "Zr(0001)", "substrate": "B2O3(01-11)"}, "interface": "Zr(0001) on B₂O₃(01−11) (trigonal boria structure)", "metal_structure": "hcp", "model": "A clean film on a clean face, at 0 K. It is strained to a common cell with at least six of its atoms to a layer, and never to a smaller one or a multiple of that, even where the two lattices match, so it usually meets the face at many different sites. The work of adhesion is the work to part them, or twice the metal's surface energy if that is less. The contact angle follows from it by the Young–Dupré equation.", "method": "r²SCAN+rVV10 with PAW at 450 eV, in the DFT code. The learned potential PET-MAD searched for the face's reconstruction and the film's placing, and DFT relaxed the lowest that it found, with the ceramic's lower half held and the film's outer layers rigid. There is no dipole correction. Each material's crystal and surface energy, and an insulator's band edges, were calculated once beforehand, and aren't among this design's timed runs.", "check_against_measurements": {"summary": "This method failed its check. On 45 pairs that would react, changes in the work of adhesion were 1.3 J/m² from those of liquid drops, mostly read at second hand, where 0.45 was allowed and predicting none gives 0.94. Under half of the large changes had the right sign. The drops' works were divided by 0.78, for temperature. A real drop lies on the products of its reaction, while this film lies on the unreacted crystal. The angle was not scored, and the height and any barrier are unchecked.", "properties": {}}, "work_of_adhesion_J_per_m2": 1.34, "work_to_part_J_per_m2": 1.34, "work_to_part_before_sides_relax_J_per_m2": 3.47, "work_to_part_by_PET_MAD_J_per_m2": 0.97, "given_back_as_sides_relax_J_per_m2": {"film": 0.15, "ceramic": 1.97}, "contact_angle_degrees": 108, "metal_surface_energy_J_per_m2": 1.95, "ceramic_surface_energy_mean_of_both_faces_J_per_m2": 0.57, "first_layer_above_highest_ceramic_atom_angstrom": 1.75, "first_layer_to_nearest_ceramic_atom": {"Zr–O": {"least_angstrom": 2.24, "mean_angstrom": 2.36, "film_atoms": 9, "film_atoms_near_the_least": 8, "near_means_within_angstrom": 0.35}, "Zr–B": {"least_angstrom": 2.48, "mean_angstrom": 2.61, "film_atoms": 9, "film_atoms_near_the_least": 9, "near_means_within_angstrom": 0.35}}, "in_the_top_angstrom_of_a_cell_of_the_bare_face": "4 O and 3 B", "area_angstrom2": 78.1, "film_principal_strains": [0.0149, -0.0554], "angle_as_laid_between_film_shortest_in_plane_bond_and_face_shortest_repeat_degrees": 17.8, "k_mesh": [3, 3, 1], "electron_barrier_with_HSE06_edges_eV": 3.23, "ceramic_HSE06_gap_on_its_mesh_eV": 8.53, "barrier_range_over_the_middle_atoms_eV": 0.38, "barrier_definition": "The bulk's HSE06 conduction edge, lined up on the electrostatic potential at the slab's middle atoms, less the slab's r²SCAN+rVV10 Fermi level. The range is the span of those atoms' line-ups. That span is between single sites of a thin, relaxed slab, and isn't the mean's error. In 173 test designs the innermost atoms alone moved the mean by at most about 0.25 eV.", "bulk_HSE06_and_r2SCAN_edges_seconds_on_16_CPUs": 144, "crystals": ["B₂O₃ is indexed in P3121, with a = 4.324 Å, c = 8.221 Å, as DFT relaxed it. It started from the Crystallography Open Database's entry 1510796, which PET-MAD relaxed first."], "structure_relaxed_by_PET_MAD": {"cell_angstrom": [[-8.648, 0.0, 0.0], [-2.162, -9.034, 0.0], [0.0, 0.0, 29.972]], "elements": ["O", "O", "B", "B", "O", "O", "O", "O", "B", "B", "O", "O", "B", "B", "O", "O", "B", "B", "O", "O", "B", "B", "O", "O", "O", "O", "B", "B", "O", "O", "O", "O", "B", "B", "O", "O", "O", "O", "B", "B", "O", "O", "B", "B", "O", "O", "B", "B", "O", "O", "B", "B", "O", "O", "O", "O", "B", "B", "O", "O", "O", "O", "B", "B", "O", "O", "O", "O", "B", "B", "O", "O", "B", "B", "O", "O", "B", "B", "O", "O", "B", "B", "O", "O", "O", "O", "B", "B", "O", "O", "Zr", "Zr", "Zr", "Zr", "Zr", "Zr", "Zr", "Zr", "Zr", "Zr", "Zr", "Zr", "Zr", "Zr", "Zr", "Zr", "Zr", "Zr", "Zr", "Zr", "Zr", "Zr", "Zr", "Zr", "Zr", "Zr", "Zr", "Zr", "Zr", "Zr", "Zr", "Zr", "Zr", "Zr", "Zr", "Zr"], "positions_angstrom": [[-4.714, -7.38, 5.5], [-9.038, -7.38, 5.5], [-4.133, -8.528, 5.929], [-8.457, -8.528, 5.929], [-6.943, -0.705, 5.776], [-2.619, -0.705, 5.776], [-6.168, -5.652, 6.043], [-1.844, -5.652, 6.043], [-5.274, -6.573, 6.46], [-9.598, -6.573, 6.46], [-3.696, -4.31, 6.381], [-8.02, -4.31, 6.381], [-6.655, -4.462, 6.436], [-2.331, -4.462, 6.436], [-3.024, -8.466, 6.755], [-7.348, -8.466, 6.755], [-4.484, -3.27, 6.763], [-8.808, -3.27, 6.763], [-5.856, -3.382, 6.752], [-1.533, -3.382, 6.752], [-7.208, -1.299, 6.985], [-2.884, -1.299, 6.985], [-3.982, -2.08, 7.182], [-8.306, -2.08, 7.182], [-4.968, -6.821, 7.79], [-9.291, -6.821, 7.79], [-3.332, -8.99, 7.98], [-7.656, -8.99, 7.98], [-6.537, -0.85, 8.108], [-2.213, -0.85, 8.108], [-6.629, -5.603, 8.932], [-2.305, -5.603, 8.932], [-5.557, -6.456, 8.971], [-9.881, -6.456, 8.971], [-2.628, -8.581, 9.068], [-6.951, -8.581, 9.068], [-3.997, -4.143, 9.532], [-8.321, -4.143, 9.532], [-7.285, -4.939, 9.93], [-2.962, -4.939, 9.93], [-5.85, -2.801, 9.938], [-1.526, -2.801, 9.938], [-4.488, -2.956, 9.995], [-8.811, -2.956, 9.995], [-4.977, -6.872, 10.154], [-9.301, -6.872, 10.154], [-6.646, -1.739, 10.284], [-2.326, -1.736, 10.257], [-8.01, -1.909, 10.376], [-3.686, -1.909, 10.372], [-2.93, -8.836, 10.383], [-7.258, -8.834, 10.382], [-6.14, -0.573, 10.797], [-1.821, -0.576, 10.797], [-6.943, -5.173, 11.238], [-2.653, -5.17, 11.254], [-5.533, -7.323, 11.31], [-9.857, -7.335, 11.31], [-6.599, -8.164, 11.394], [-2.273, -8.173, 11.389], [-4.423, -3.992, 12.357], [-8.695, -3.941, 12.268], [-3.316, -4.825, 12.382], [-7.604, -4.787, 12.342], [-4.898, -6.958, 12.502], [-9.23, -6.972, 12.507], [-6.061, -2.667, 13.418], [-1.751, -2.617, 13.207], [-5.01, -3.497, 13.482], [-9.348, -3.481, 13.362], [-7.981, -1.496, 14.107], [-3.609, -1.208, 13.447], [-6.57, -1.751, 14.367], [-2.245, -1.4, 13.561], [-7.128, -5.232, 13.547], [-2.817, -5.262, 13.581], [-4.417, -0.268, 14.035], [-0.116, -0.373, 14.519], [-5.702, -0.54, 14.442], [-1.5, -0.37, 14.082], [-5.18, -7.114, 13.801], [-9.473, -7.197, 13.805], [-6.138, -8.002, 14.341], [-10.288, -8.118, 14.415], [-4.53, -3.956, 14.74], [-8.993, -4.031, 14.603], [-3.64, -5.189, 14.723], [-7.969, -5.169, 14.667], [-4.57, -6.37, 14.803], [-8.785, -6.438, 14.791], [-3.227, -3.238, 16.614], [-8.447, -2.245, 16.272], [-5.571, -1.094, 16.77], [-3.854, -6.318, 17.005], [-9.588, -5.142, 16.678], [-6.191, -4.133, 16.58], [-4.248, -9.317, 16.49], [-10.127, -8.225, 16.667], [-7.039, -7.022, 16.482], [-4.826, -3.121, 19.203], [-1.689, -2.149, 19.076], [-7.316, -1.152, 19.21], [-5.675, -6.092, 19.276], [-2.412, -5.078, 19.36], [-7.958, -4.137, 19.177], [-6.17, -9.064, 19.113], [-3.156, -8.178, 19.338], [-8.659, -7.155, 19.163], [-3.088, -3.298, 21.903], [-8.613, -2.295, 21.903], [-5.49, -1.291, 21.903], [-3.809, -6.31, 21.903], [-9.334, -5.306, 21.903], [-6.211, -4.302, 21.903], [-4.529, -9.321, 21.903], [-10.054, -8.317, 21.903], [-6.932, -7.314, 21.903], [-4.93, -2.964, 24.472], [-1.807, -1.96, 24.472], [-7.332, -0.956, 24.472], [-5.65, -5.975, 24.472], [-2.528, -4.972, 24.472], [-8.052, -3.968, 24.472], [-6.371, -8.987, 24.472], [-3.248, -7.983, 24.472], [-8.773, -6.979, 24.472]]}, "structure_relaxed_by_DFT": {"cell_angstrom": [[-8.648, 0.0, 0.0], [-2.162, -9.034, 0.0], [0.0, 0.0, 29.972]], "elements": ["O", "O", "B", "B", "O", "O", "O", "O", "B", "B", "O", "O", "B", "B", "O", "O", "B", "B", "O", "O", "B", "B", "O", "O", "O", "O", "B", "B", "O", "O", "O", "O", "B", "B", "O", "O", "O", "O", "B", "B", "O", "O", "B", "B", "O", "O", "B", "B", "O", "O", "B", "B", "O", "O", "O", "O", "B", "B", "O", "O", "O", "O", "B", "B", "O", "O", "O", "O", "B", "B", "O", "O", "B", "B", "O", "O", "B", "B", "O", "O", "B", "B", "O", "O", "O", "O", "B", "B", "O", "O", "Zr", "Zr", "Zr", "Zr", "Zr", "Zr", "Zr", "Zr", "Zr", "Zr", "Zr", "Zr", "Zr", "Zr", "Zr", "Zr", "Zr", "Zr", "Zr", "Zr", "Zr", "Zr", "Zr", "Zr", "Zr", "Zr", "Zr", "Zr", "Zr", "Zr", "Zr", "Zr", "Zr", "Zr", "Zr", "Zr"], "positions_angstrom": [[-4.714, -7.38, 5.5], [-9.038, -7.38, 5.5], [-4.133, -8.528, 5.929], [-8.457, -8.528, 5.929], [-6.943, -0.705, 5.776], [-2.619, -0.705, 5.776], [-6.168, -5.652, 6.043], [-1.844, -5.652, 6.043], [-5.274, -6.573, 6.46], [-9.598, -6.573, 6.46], [-3.696, -4.31, 6.381], [-8.02, -4.31, 6.381], [-6.655, -4.462, 6.436], [-2.331, -4.462, 6.436], [-3.024, -8.466, 6.755], [-7.348, -8.466, 6.755], [-4.484, -3.27, 6.763], [-8.808, -3.27, 6.763], [-5.856, -3.382, 6.752], [-1.533, -3.382, 6.752], [-7.208, -1.299, 6.985], [-2.884, -1.299, 6.985], [-3.982, -2.08, 7.182], [-8.306, -2.08, 7.182], [-4.968, -6.821, 7.79], [-9.291, -6.821, 7.79], [-3.332, -8.99, 7.98], [-7.656, -8.99, 7.98], [-6.537, -0.85, 8.108], [-2.213, -0.85, 8.108], [-6.629, -5.603, 8.932], [-2.305, -5.603, 8.932], [-5.557, -6.456, 8.971], [-9.881, -6.456, 8.971], [-2.628, -8.581, 9.068], [-6.951, -8.581, 9.068], [-3.997, -4.143, 9.532], [-8.321, -4.143, 9.532], [-7.285, -4.939, 9.93], [-2.962, -4.939, 9.93], [-5.85, -2.801, 9.938], [-1.526, -2.801, 9.938], [-4.488, -2.956, 9.995], [-8.811, -2.956, 9.995], [-4.977, -6.872, 10.154], [-9.301, -6.872, 10.154], [-6.645, -1.74, 10.305], [-2.323, -1.737, 10.28], [-8.013, -1.902, 10.36], [-3.686, -1.898, 10.346], [-2.927, -8.828, 10.398], [-7.265, -8.822, 10.396], [-6.15, -0.566, 10.787], [-1.817, -0.572, 10.793], [-6.94, -5.182, 11.22], [-2.648, -5.166, 11.235], [-5.546, -7.302, 11.331], [-9.849, -7.314, 11.329], [-6.62, -8.135, 11.384], [-2.266, -8.16, 11.391], [-4.405, -3.919, 12.291], [-8.676, -3.927, 12.254], [-3.304, -4.757, 12.355], [-7.587, -4.775, 12.336], [-4.934, -6.953, 12.523], [-9.214, -6.936, 12.502], [-6.081, -2.582, 13.333], [-1.697, -2.568, 13.188], [-5.006, -3.382, 13.407], [-9.304, -3.431, 13.357], [-8.004, -1.386, 14.071], [-3.617, -1.232, 13.501], [-6.591, -1.664, 14.312], [-2.258, -1.372, 13.556], [-7.078, -5.2, 13.514], [-2.78, -5.17, 13.538], [-4.326, -0.413, 14.452], [-0.139, -0.26, 14.5], [-5.758, -0.464, 14.446], [-1.52, -0.3, 14.028], [-5.184, -7.092, 13.846], [-9.464, -7.12, 13.815], [-6.02, -8.0, 14.525], [-10.344, -7.984, 14.412], [-4.518, -3.841, 14.65], [-8.909, -3.929, 14.606], [-3.609, -5.085, 14.686], [-7.854, -5.122, 14.688], [-4.543, -6.256, 14.76], [-8.772, -6.35, 14.776], [-3.378, -3.033, 16.405], [-8.607, -2.122, 16.194], [-5.636, -0.987, 16.686], [-3.922, -6.129, 16.914], [-9.757, -5.006, 16.528], [-6.283, -4.029, 16.556], [-4.601, -9.097, 16.269], [-10.365, -8.105, 16.698], [-7.158, -6.918, 16.475], [-4.96, -2.98, 19.138], [-1.86, -1.914, 18.916], [-7.495, -0.969, 19.1], [-5.867, -5.897, 19.174], [-2.506, -4.88, 19.223], [-8.148, -3.929, 19.001], [-6.29, -8.866, 18.999], [-3.361, -8.022, 19.246], [-8.805, -6.976, 19.04], [-3.317, -3.024, 21.778], [-8.842, -2.02, 21.778], [-5.719, -1.016, 21.778], [-4.038, -6.035, 21.778], [-9.563, -5.031, 21.778], [-6.44, -4.028, 21.778], [-4.759, -9.046, 21.778], [-10.284, -8.043, 21.778], [-7.161, -7.039, 21.778], [-5.159, -2.689, 24.347], [-2.036, -1.685, 24.347], [-7.561, -0.682, 24.347], [-5.88, -5.701, 24.347], [-2.757, -4.697, 24.347], [-8.282, -3.693, 24.347], [-6.6, -8.712, 24.347], [-3.478, -7.708, 24.347], [-9.002, -6.704, 24.347]]}, "notes_on_the_results": {"warnings": ["The ceramic itself would cleave for less than the work of adhesion, at 1.14 J/m².", "By PET-MAD's energies of known phases, these two would react, by 0.98 eV an atom. This is their contact before any new phase has grown."]}, "run_times": ["search of a film's placings with PET-MAD (126 atoms): 94 s on 16 vCPUs (AMD EPYC).", "r²SCAN+rVV10 relaxation of a slab, 5 runs (36 to 126 atoms): 54 to 1,750 s each on 16 vCPUs (Intel Xeon).", "r²SCAN+rVV10 levels of a slab (126 atoms): 53 s on 16 vCPUs (AMD EPYC)."]}